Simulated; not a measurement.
{"formula": "ZrNiPt6", "space_group": "C2/m", "property": "plasma frequency and Fermi velocity", "method": {"name": "r²SCAN", "program": "The DFT code and BoltzTraP2 26.3.1", "known_error": "In our tests on 28 metals, its plasma frequencies missed the measured ones by 13% in the median and were mostly too high, most of all in the magnets Fe and FeSn, at 1.7 and 2.6 times the measured."}, "notes": ["BoltzTraP2 interpolated the bands from 3727 irreducible k-points. The sums over the Fermi surface are at 300 K, without spin–orbit coupling. The plasma frequency is Drude's, unscreened. All electrons are taken to have one mean free path λ, which isn't calculated. Correlations that make electrons heavier are left out.", "These are the figures of the magnetic order that is given, and can change much with that order.", "The remaining notes are on the crystal's structure and ground state.", "r²SCAN can give a metal moments that are too large, or that the real one lacks, and can choose the wrong order."], "structure": {"cell": {"a": 8.878, "b": 3.935, "c": 7.906, "beta": 116.69}, "sites": [["Zr", "2a", 0, 0, 0], ["Ni", "2c", 0, 0, 0.5], ["Pt", "4i", 0.2441, 0, 0.8632], ["Pt", "4i", 0.2553, 0, 0.3825], ["Pt", "4i", 0.4989, 0, 0.2494]], "relaxed_in": "r²SCAN", "starting_structure": "a calculated one from the Alexandria database"}, "values": {"plasma_frequency_eV": 3.23, "rms_fermi_velocity_1e5_m_per_s": 2.7, "resistivity_times_mean_free_path_1e-16_ohm_m2": 14.7, "lowest_plasma_frequency_eV": 2.97, "highest_plasma_frequency_eV": 3.4, "resistivity_times_mean_free_path_along_best_axis_1e-16_ohm_m2": 13.3, "resistivity_times_mean_free_path_along_worst_axis_1e-16_ohm_m2": 17.5, "spin_polarisation_of_current_percent": 10}, "ground_state": {"method": "r²SCAN", "program": "dft", "energy_above_hull_meV_per_atom": 87, "magnetic_order": "ferromagnetic"}, "notes_on_the_results": {"notes": ["The plasma frequency is 3.40 eV at 4° from the normal to the bc plane, 3.29 along b and 2.97 at 4° from c, with a root mean square of 3.23.", "The resistivity times λ is 13.3 × 10⁻¹⁶ Ω m² along b, 13.9 at 13° from the normal to the bc plane and 17.5 at 13° from c, with a harmonic mean of 14.7.", "The mean plasma frequency is 2.39 eV for the majority spin and 2.16 eV for the minority spin, which add in squares. In these sums the two spins have 0.44 and 0.41 states per eV and atom, with root-mean-square velocities of 2.78 and 2.61 × 10⁵ m/s. With one relaxation time, the current's spin polarisation is 10%, in favour of the majority spin."]}, "run_times": {"this_property": ["r²SCAN single point with band energies, 15 runs (8 atoms, 800 k-points, spin-polarised): from 25 s (bands at 455 k-points) to 1.8 min (bands at 533 k-points) on 16 vCPUs, summing to 14 min.", "BoltzTraP2, band interpolation and Boltzmann transport, 3 runs (8 atoms, 15 bands): from 5 s (163 irreducible k-points) to 25 s (1,363 irreducible k-points) on 4 vCPUs (AMD EPYC), summing to 37 s.", "BoltzTraP2, band interpolation and Boltzmann transport (8 atoms, 15 bands, 3,727 irreducible k-points): 47 s on 32 vCPUs (AMD EPYC).", "Together these used 4.2 vCPU-hours."]}}